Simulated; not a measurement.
{"material": "amorphous SiO₂/largely crystalline HfO₂ with an oxide layer of 50% La and 50% Sr", "family": "dipole layers between amorphous silica and largely crystalline hafnia", "design": {"dopant": "La", "codopant": "Sr", "share": 50}, "added_cations_1e14_per_cm2": {"La": 3.63, "Sr": 3.63}, "method": "Learned potentials made this structure. NEP89 quenched the two films, and PET-MAD relaxed them, and then, with every mass set to 25 u, melted the middle of the stack at 5000 K, held it at 3200 K for 4.5 ps, cooled it to 1400 K in 9 ps and then to 100 K, and relaxed it. r²SCAN at 500 eV (PAW, Γ point, dipole correction) then relaxed it for up to 12 steps, towards 0.12 eV/Å. Atoms tagged 0 stayed where the potentials put them, and those tagged 2 moved as one body. The undoped stacks' and crystalline oxides' values were calculated beforehand in the DFT code, with the same PAW files. A threshold shift is the vacuum step of a blank, which is the same stack with a layer of HfO₂, less this stack's.", "check_against_measurements": "This method missed its check: for six elements, differences between mean shifts were 0.32 V off, where 0.25 was allowed and predicting no change gives 0.44. That supports a large change's direction, and not its size. The other quantities are unchecked. Measured with Sr alone, in other stacks: the most negative of five caps of unknown dose (Kirsch et al., Applied Physics Letters, 2008), whose shifts were 0.25 to 0.6 V in size (Sivasubramani et al., VLSI Symposium 2007).", "limits": "There is no silicon channel, gate metal or fixed charge, and the layer was put at the interface by hand. The potentials have no explicit long-range electrostatics. PET-MAD's energies favour large dipoles more than r²SCAN's do, so it probably exaggerates differences between layers. The slab's free faces can set its gap. The melt's height is fixed by an assumed volume for each oxide, which the added thickness mostly repeats.", "note": "This is one small glass. Its step scatters from glass to glass by 0.6 to 1.2 V, depending on the layer, so only the mean of many is a prediction. A state's shares are as the DFT code divides it among the atoms, and another division would give other shares.", "zero_of_the_shifts": "The blank only adds HfO₂ to HfO₂, which should shift nothing, yet its vacuum step lies 0.26 ± 0.05 V from that of the stack with no layer, for an unknown cause. So the zero of these shifts is unsure by about that much, and those from the blank were mostly more negative than the measured ones.", "threshold_shift_of_all_cells_V": {"mean": -0.976, "standard_error": 0.083, "cells": 127, "mean_from_the_stack_with_no_layer": -0.716}, "r2SCAN": {"vacuum_step_hafnia_less_silica_eV": 0.282, "slab_gap_eV": 3.914, "highest_filled_state_shares": {"Si": 0.0, "O": 0.94, "Hf": 0.04, "La": 0.01, "Sr": 0.01}, "lowest_empty_state_shares": {"Si": 0.27, "O": 0.7, "Hf": 0.0, "La": 0.03, "Sr": 0.0}, "threshold_shift_V": -2.194, "largest_force_left_eV_per_angstrom": 0.103, "dopants": {"La": {"effective_coordination_number": 5.19, "oxygen_bond_angstrom": 2.389, "share_of_its_oxygens_on_Si": 0.42, "share_of_its_oxygens_on_Hf": 0.68}, "Sr": {"effective_coordination_number": 5.31, "oxygen_bond_angstrom": 2.522, "share_of_its_oxygens_on_Si": 0.43, "share_of_its_oxygens_on_Hf": 0.57}}, "Si_O_Si_bridges": 42, "oxygens_on_one_Si": 12, "O_O_bonds": 0}, "structure_from_the_learned_potentials": {"cell_angstrom": [10.5, 10.5, 29.0], "elements": "Si Si O O O O Si Si O Si Si Si O O Si O O O O O Si Si Si O Si Si O O Si Si O Si O O O O O Si Si O O O O O O O O O O O Si O Si O O O Si O O O Si O O O O O O O O Si Si O O O O O O O O Hf Hf O Hf Hf O O Hf O O Hf Hf O O O Hf O O O O O O O Hf O O Hf Hf Hf Hf O O Hf Hf O O O Hf Hf O O O O O O Hf O O Hf Hf O O O O Hf O O Hf O O O Hf O Hf O O O La Sr Sr Sr La O La O O La O O O O Sr O", "tags": "010100010111011111010101011000001110111100011011101101011010000110011010122222112222222112211212121211111112222112212221112122121212211111221111111111111111111111", "positions_angstrom": [[0.085, 1.847, 6.14], [1.14, 8.196, 9.163], [5.733, 1.923, 8.803], [3.997, 2.588, 12.038], [9.48, 2.924, 5.509], [9.494, 8.159, 6.08], [8.336, 3.964, 6.136], [9.938, 9.715, 14.636], [6.788, 7.422, 5.85], [3.642, 3.938, 11.201], [6.795, 1.188, 9.818], [3.248, 1.121, 12.347], [6.843, 3.628, 5.561], [1.103, 5.992, 13.979], [3.44, 8.914, 10.862], [2.273, 4.567, 11.845], [3.653, 7.73, 11.977], [10.315, 8.453, 15.595], [8.656, 5.58, 6.031], [3.87, 10.378, 11.363], [0.212, 9.227, 6.431], [9.087, 4.512, 11.048], [4.4, 2.756, 8.408], [7.812, 3.944, 11.835], [8.275, 7.118, 6.512], [8.861, 7.146, 9.558], [1.804, 9.028, 10.419], [4.267, 8.167, 5.069], [3.259, 9.254, 5.819], [3.869, 7.798, 8.187], [1.657, 8.867, 5.708], [5.261, 3.991, 5.822], [5.904, 8.943, 14.686], [8.474, 5.749, 10.218], [10.489, 0.551, 15.325], [4.216, 2.88, 5.197], [10.352, 9.446, 13.118], [7.346, 8.82, 14.071], [4.949, 6.629, 12.011], [3.583, 3.409, 9.644], [1.594, 2.156, 5.591], [10.28, 0.24, 5.944], [2.362, 7.375, 8.615], [4.375, 8.358, 9.622], [8.29, 9.938, 14.878], [8.092, 7.309, 8.132], [8.343, 1.499, 9.24], [4.654, 5.234, 11.172], [6.639, 1.752, 11.321], [3.715, 9.208, 7.389], [7.512, 2.468, 12.493], [8.481, 8.425, 10.466], [5.203, 6.975, 5.748], [6.898, 2.59, 13.978], [8.313, 3.641, 7.716], [8.991, 1.775, 12.628], [7.022, 8.87, 11.08], [0.012, 2.103, 7.742], [10.479, 7.164, 9.54], [4.516, 6.73, 7.188], [3.172, 1.799, 5.868], [5.078, 5.465, 5.122], [3.427, 1.845, 7.479], [10.216, 4.907, 12.113], [9.805, 3.499, 9.95], [3.462, 0.288, 5.312], [4.916, 3.97, 7.434], [7.34, 9.474, 12.532], [6.609, 10.069, 10.022], [9.313, 2.744, 8.61], [1.093, 4.684, 12.957], [0.502, 9.185, 8.05], [0.56, 5.787, 19.696], [4.346, 4.318, 22.118], [1.87, 2.563, 23.876], [4.679, 6.068, 23.93], [9.929, 2.561, 23.931], [1.87, 6.065, 23.877], [3.794, 9.722, 16.44], [9.462, 6.214, 18.517], [3.236, 9.565, 22.403], [7.119, 9.566, 23.875], [5.824, 7.814, 23.505], [0.572, 4.31, 23.506], [4.346, 0.816, 22.119], [1.819, 7.816, 21.918], [0.572, 7.812, 23.505], [5.779, 6.06, 19.899], [5.471, 0.822, 18.029], [0.575, 0.811, 23.506], [8.487, 9.564, 22.403], [5.412, 7.887, 18.144], [4.004, 5.935, 16.312], [9.599, 0.812, 22.118], [4.382, 2.6, 18.309], [7.069, 7.811, 21.918], [2.969, 4.346, 18.276], [1.87, 9.563, 23.876], [0.156, 0.594, 18.665], [7.12, 6.067, 23.878], [8.531, 4.322, 18.344], [2.632, 9.566, 20.137], [6.934, 4.335, 19.716], [5.635, 4.357, 18.019], [5.788, 2.608, 19.877], [1.687, 7.653, 19.794], [1.851, 4.299, 19.913], [3.235, 6.067, 22.404], [5.822, 0.814, 23.506], [4.678, 9.564, 23.93], [7.117, 2.563, 23.875], [4.147, 9.556, 18.353], [9.814, 6.49, 14.947], [9.93, 6.062, 23.928], [1.819, 4.314, 21.92], [5.154, 6.267, 13.532], [8.486, 2.561, 22.404], [8.486, 6.062, 22.403], [4.676, 2.568, 23.931], [8.145, 9.595, 20.108], [3.088, 2.58, 20.268], [0.544, 2.776, 19.901], [9.596, 4.31, 22.119], [8.286, 2.517, 20.275], [3.236, 2.566, 22.403], [7.069, 0.814, 21.919], [8.101, 1.161, 18.009], [5.821, 4.316, 23.507], [9.56, 2.472, 18.548], [7.066, 4.316, 21.92], [8.283, 6.107, 20.28], [1.819, 0.816, 21.918], [9.597, 7.813, 22.116], [6.801, 7.887, 19.736], [8.023, 7.558, 18.079], [3.064, 6.052, 20.274], [6.841, 0.82, 19.697], [0.021, 8.087, 18.872], [4.348, 7.816, 22.117], [9.929, 9.562, 23.93], [1.703, 0.977, 19.822], [0.221, 2.971, 16.93], [4.365, 6.128, 18.337], [5.604, 9.63, 19.943], [2.907, 7.71, 18.266], [1.701, 1.245, 11.88], [10.312, 0.314, 11.401], [2.222, 0.963, 15.944], [5.504, 0.775, 15.346], [3.778, 7.943, 14.839], [2.146, 4.511, 16.093], [8.7, 4.862, 14.995], [9.222, 9.565, 17.684], [2.946, 0.977, 18.306], [8.143, 7.421, 14.175], [9.439, 2.697, 14.937], [0.007, 5.987, 16.75], [3.515, 0.694, 13.857], [3.928, 2.747, 16.317], [6.154, 7.507, 11.275], [6.178, 4.912, 15.213], [1.063, 3.47, 14.031]]}, "structure_after_r2SCAN": {"cell_angstrom": [10.5, 10.5, 29.0], "elements": "Si Si O O O O Si Si O Si Si Si O O Si O O O O O Si Si Si O Si Si O O Si Si O Si O O O O O Si Si O O O O O O O O O O O Si O Si O O O Si O O O Si O O O O O O O O Si Si O O O O O O O O Hf Hf O Hf Hf O O Hf O O Hf Hf O O O Hf O O O O O O O Hf O O Hf Hf Hf Hf O O Hf Hf O O O Hf Hf O O O O O O Hf O O Hf Hf O O O O Hf O O Hf O O O Hf O Hf O O O La Sr Sr Sr La O La O O La O O O O Sr O", "tags": "010100010111011111010101011000001110111100011011101101011010000110011010122222112222222112211212121211111112222112212221112122121212211111221111111111111111111111", "positions_angstrom": [[0.085, 1.847, 6.14], [1.163, 8.218, 9.173], [5.733, 1.923, 8.803], [4.121, 2.732, 11.977], [9.48, 2.924, 5.509], [9.494, 8.159, 6.08], [8.336, 3.964, 6.136], [10.141, 9.889, 14.531], [6.788, 7.422, 5.85], [3.7, 4.056, 11.127], [6.812, 1.205, 9.808], [3.363, 1.252, 12.226], [6.843, 3.628, 5.561], [1.208, 6.129, 13.801], [3.498, 9.005, 10.821], [2.309, 4.671, 11.706], [3.73, 7.86, 11.965], [10.478, 8.595, 15.45], [8.656, 5.58, 6.031], [3.945, 10.495, 11.225], [0.212, 9.227, 6.431], [9.119, 4.545, 11.006], [4.4, 2.756, 8.408], [7.813, 3.982, 11.733], [8.275, 7.118, 6.512], [8.898, 7.175, 9.541], [1.855, 9.088, 10.383], [4.267, 8.167, 5.069], [3.259, 9.254, 5.819], [3.869, 7.798, 8.187], [1.657, 8.867, 5.708], [5.261, 3.991, 5.822], [6.108, 9.099, 14.556], [8.504, 5.78, 10.181], [10.682, 0.682, 15.327], [4.216, 2.88, 5.197], [10.614, 9.692, 13.02], [7.547, 8.992, 13.936], [5.004, 6.727, 11.963], [3.59, 3.466, 9.599], [1.594, 2.156, 5.591], [10.28, 0.24, 5.944], [2.362, 7.375, 8.615], [4.404, 8.373, 9.595], [8.494, 10.127, 14.705], [8.092, 7.309, 8.132], [8.358, 1.512, 9.224], [4.684, 5.37, 11.068], [6.718, 1.734, 11.326], [3.715, 9.208, 7.389], [7.619, 2.518, 12.441], [8.543, 8.485, 10.398], [5.203, 6.975, 5.748], [7.06, 2.672, 13.936], [8.313, 3.641, 7.716], [9.132, 1.912, 12.538], [7.096, 8.947, 11.011], [0.012, 2.103, 7.742], [10.515, 7.171, 9.535], [4.516, 6.73, 7.188], [3.172, 1.799, 5.868], [5.078, 5.465, 5.122], [3.427, 1.845, 7.479], [10.245, 4.933, 12.071], [9.84, 3.526, 9.913], [3.462, 0.288, 5.312], [4.916, 3.97, 7.434], [7.479, 9.642, 12.4], [6.625, 10.09, 9.923], [9.313, 2.744, 8.61], [1.171, 4.78, 12.851], [0.502, 9.185, 8.05], [0.948, 6.131, 19.509], [4.748, 4.682, 21.945], [2.271, 2.927, 23.702], [5.08, 6.432, 23.756], [10.33, 2.924, 23.757], [2.271, 6.429, 23.703], [4.029, 10.045, 16.32], [9.83, 6.561, 18.366], [3.637, 9.929, 22.229], [7.52, 9.93, 23.701], [6.225, 8.178, 23.331], [0.974, 4.674, 23.332], [4.748, 1.18, 21.945], [2.22, 8.179, 21.744], [0.973, 8.175, 23.331], [6.156, 6.4, 19.728], [5.818, 1.141, 17.846], [0.976, 1.175, 23.332], [8.888, 9.928, 22.229], [5.744, 8.232, 17.999], [4.237, 6.244, 16.195], [10.0, 1.176, 21.944], [4.742, 2.941, 18.122], [7.47, 8.175, 21.744], [3.315, 4.646, 18.096], [2.271, 9.927, 23.702], [0.513, 0.939, 18.563], [7.522, 6.43, 23.704], [8.908, 4.66, 18.211], [3.025, 9.924, 19.945], [7.309, 4.687, 19.546], [5.991, 4.714, 17.835], [6.163, 2.957, 19.673], [2.052, 7.996, 19.627], [2.233, 4.649, 19.755], [3.637, 6.431, 22.23], [6.223, 1.178, 23.332], [5.079, 9.928, 23.756], [7.518, 2.927, 23.701], [4.484, 9.899, 18.215], [9.969, 6.644, 14.812], [10.331, 6.426, 23.754], [2.22, 4.678, 21.746], [5.206, 6.329, 13.468], [8.887, 2.925, 22.23], [8.888, 6.426, 22.229], [5.077, 2.931, 23.757], [8.521, 9.956, 19.907], [3.482, 2.941, 20.101], [0.93, 3.14, 19.736], [9.998, 4.674, 21.945], [8.656, 2.857, 20.113], [3.637, 2.93, 22.229], [7.47, 1.177, 21.745], [8.465, 1.532, 17.814], [6.222, 4.679, 23.333], [9.925, 2.809, 18.423], [7.468, 4.68, 21.746], [8.663, 6.465, 20.111], [2.22, 1.18, 21.744], [9.998, 8.177, 21.942], [7.169, 8.231, 19.564], [8.377, 7.891, 17.909], [3.455, 6.402, 20.087], [7.206, 1.164, 19.519], [0.391, 8.411, 18.696], [4.749, 8.18, 21.943], [10.33, 9.926, 23.756], [2.086, 1.344, 19.663], [0.547, 3.23, 16.75], [4.702, 6.47, 18.192], [5.974, 9.987, 19.786], [3.241, 8.048, 18.092], [1.843, 1.434, 11.709], [10.441, 0.488, 11.282], [2.444, 1.299, 15.808], [5.716, 0.952, 15.201], [3.966, 8.212, 14.765], [2.381, 4.818, 15.952], [8.852, 5.024, 14.94], [9.598, 9.914, 17.555], [3.286, 1.369, 18.12], [8.364, 7.607, 13.957], [9.602, 2.861, 14.891], [0.306, 6.199, 16.579], [3.64, 0.792, 13.72], [4.308, 3.078, 16.108], [6.222, 7.604, 11.248], [6.243, 4.956, 15.174], [1.227, 3.588, 13.939]]}, "run_times": ["melt and quench of 2 cells with the learned potential PET-MAD, 64 runs (162 atoms): 2,197 to 5,242 s each on 4 vCPUs (AMD EPYC, Intel Xeon).", "r²SCAN relaxation, 128 runs (162 atoms): 117 to 1,333 s each on 16 vCPUs (AMD EPYC, Intel Xeon).", "HSE06 single point, 4 runs (162 atoms): 443 to 691 s each on 16 vCPUs (AMD EPYC)."]}